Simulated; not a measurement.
{"formula": "CoNi3Si8", "space_group": "Pm-3m", "property": "phonon-limited electrical resistivity", "method": {"name": "Harmonic phonons and their coupling to the electrons by linear response in r²SCAN, without spin–orbit coupling, and then the Boltzmann equation, whose result our own script scales to the converged plasma energy", "program": "dft", "known_error": "In our tests it gave 0.35 to 1.6 times the measured resistivities of 37 compounds, and typically 0.85 times."}, "notes": ["The resistivity is the ordered model's. Scattering by disorder is left out, and can far outweigh the phonons', so the disordered alloy's may be many times higher.", "The mesh of phonons stands for a supercell 16 Å wide. The electrons' smearing of 0.4 eV, with which the phonons were calculated, can hide a weak charge-density wave.", "The wire is a square one along an edge of the cubic cell, whose walls scatter every electron diffusely. Wires in other directions may differ: in our two tests on cubic metals, they gave up to 7% more in NiAl, and about twice as much in ReO₃.", "In our tests on 20 superconductors, λ in r²SCAN was typically 1.5 times the value inferred from experiment."], "values": {"resistivity_300K_microohm_cm": 7.9, "resistivity_rise_300K_percent_per_K": 0.42, "resistivity_77K_microohm_cm": 0.75, "resistivity_of_8nm_wire_along_best_of_three_axes_300K_microohm_cm": 28, "current_weighted_mean_free_path_300K_nm": 30, "drude_lifetime_300K_fs": 27, "electronic_thermal_conductivity_by_wiedemann_franz_300K_W_per_m_K": 93, "plasma_energy_eV": 4.8, "root_mean_square_fermi_speed_1e6_m_per_s": 0.91, "states_of_both_spins_at_fermi_level_per_eV_per_atom": 0.13, "electron_phonon_coupling_lambda": 0.16, "transport_electron_phonon_coupling": 0.17, "phonon_energy_below_which_half_of_the_transport_coupling_lies_meV": 31, "phonon_energy_below_which_half_of_the_resistivity_at_77K_lies_meV": 16}, "structure": {"cell": {"a": 5.351}, "sites": [["Co", "1a", 0, 0, 0], ["Ni", "3c", 0, 0.5, 0.5], ["Si", "8g", 0.2481, 0.2481, 0.2481]], "relaxed_in": "r²SCAN", "starting_structure": "an ordered model of a disordered alloy, made by putting other elements into a structure from the Materials Project or the Crystallography Open Database and relaxing it with the learned potential PET-OMat"}, "ground_state": {"method": "r²SCAN", "program": "dft", "energy_above_hull_meV_per_atom": 0, "magnetic_order": "none"}, "notes_on_the_results": {"notes": ["In μΩ cm, the resistivity is 1207 times the transport coupling, λ_tr, over the square of the plasma energy in eV, times 0.88 for how fully 300 K excites the phonons, and times 0.99 for the rest: the current favours the states that scatter least, and the bands change within kT of the Fermi level. The rise with temperature and the value at 77 K are by Ziman's formula, which at 77 K lay 10 to 80% above the full Boltzmann equation in our tests.", "The mean free path isn't scaled to the converged plasma energy, and its convergence with the mesh for the Fermi surface wasn't checked. With an eighth of the points on the mesh for the Fermi surface, the resistivity comes out 8% higher, and the wire's differs by 9%. The density of states on the mesh for the Fermi surface is 4% below the converged one, so λ is probably about as much too low. The phonons' own mesh wasn't refined. The phonons were calculated directly at none of the wavevectors that would double the primitive cell, so an instability there could be missed."]}, "run_times": {"this_property": ["r²SCAN single point (12 atoms, 54 k-points): 6 s on 4 vCPUs (AMD EPYC).", "r²SCAN single point (12 atoms, 9×9×9 k-mesh): 5 s on 16 vCPUs (AMD EPYC).", "r²SCAN relaxation (12 atoms, 256 k-points, 2 steps): 7 s on 4 vCPUs (Intel Xeon Platinum 8488C).", "r²SCAN DFPT electron–phonon coupling with its ground state, Boltzmann resistivity and Eliashberg equations (12 atoms, 6×6×6 k-mesh, 3×3×3 q-mesh, 16×16×16 fine k- and q-mesh): 3.0 h on 60 vCPUs (Intel Xeon).", "Together these used 181 vCPU-hours."]}}